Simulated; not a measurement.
{"film": "amorphous In–Ga–Zn oxide (In:Ga:Zn = 1:2:1)", "defect": "one H in an oxygen vacancy", "method": "Plane-wave PAW DFT in VASP 6.6.1, with the potentials In_d, Ga_d_GW, Zn, O and H, at 450 eV, in a periodic amorphous cell of about 72 metal atoms, made self-consistent at the one k-point (¼, ¼, ¼). Each run begins with a rough one in PBEsol, which in a charged cell gives a BRMIX warning, as it starts from neutral atoms. Every run is a single point at a structure that r²SCAN relaxed in our DFT code, in a cell that a learned potential had quenched. A defect's structure is a minimum from a search about one site. It needn't be the lowest there, nor its charge the stable one. The cell has one defect for about 100 O, and a uniform background cancels any charge. Its O are matched to the perfect film's by the least movement, which also names any vacant site, and a distance from the defect is from the nearest of that site and its H. r²SCAN and LAK are meta-GGAs, and HSE06 is a screened hybrid. A shift is a core electron's binding energy, as XPS sees it, less its element's mean in the perfect cell. An initial-state shift has no hole, and is that of the depth of r²SCAN's 1s level, for the metals too. A shift with the hole comes from the cost in total energy of taking an electron from one atom's O 1s, In 3d, Ga 2p or Zn 2p shell and out of the cell, while the valence electrons relax, without spin, and the atoms and the other core electrons are held. That cost less the 1s level's depth is set against its mean over eight O, or two atoms of that metal, drawn at random from the perfect cell, and the difference is added to the initial-state shift. A defect's cell is aligned with the perfect one on the levels of the half of the atoms that lie furthest from the defect. The atoms described are any hydroxyl's O, the nearest metal to any H on metal and, where electrons are trapped, the nearby metal or pair of metals whose spheres gain most s electrons in r²SCAN. Beside an H, those must also match the metals that hold the electrons in our DFT code. If that leaves no O or no metal, the most changed one is added, which is that within 4 Å whose 1s level the defect moves most, up or down. In, Ga and Zn count as bonded to O within 2.65, 2.35 and 2.5 Å, and to H within 2.45, 2.2 and 2.25, and H to O within 1.3.", "film's_making": "The film is modelled by 8 cubic, periodic and stoichiometric cells of 171 atoms, with no surface and no hydrogen of their own. A learned potential cooled each from a melt, at 10 K/ps from 1,900 to 700 K, at no pressure. r²SCAN relaxed the cells to zero pressure, though a cube keeps a shear stress of about 1 GPa, and aged them: it put a vacancy (neutral, and +2) or a proton at each O, or a hydride beside each metal atom, relaxed, undid that and relaxed again, and kept any form that was over 0.04 eV lower with no O–O or metal–metal bond. A wider search can still find lower ones. A sputtered or ALD film isn't made so, and its structure may differ.", "known_errors": "An initial-state shift can have the wrong sign beside a defect: in our first 450 or so defects, r²SCAN's hole added 0.4 to 1.0 eV at a hydroxyl, and took 0.3 to 1.0 eV from a metal with trapped electrons, 0.2 ± 0.1 from a hydride's metal and 0.1 ± 0.2 from an O beside a vacancy. Beside a charged defect that was alone, with no free carriers, the shifts would be roughly 0.2 eV higher for each positive charge and lower for each negative one, which can be 100% of them, and that isn't added. The few drawn atoms leave the zero of the shifts with a hole unsure by about 0.04 eV, or 8% of a shift of 0.5 eV. In five defects' cells, a cutoff of 600 eV or four k-points moved r²SCAN's shifts by at most 0.01 eV, or 2% of their mean size. Between gases, such shifts were within about 5% of those of PySCF with all electrons, though each metal had only two or three gases. No larger cell was tried, and no second code has repeated a film.", "lab_check": "Against hydroxyls' measured O 1s shifts in eight crystalline hydroxides and oxyhydroxides, r²SCAN's were 14% (0.16 eV) off on average, mostly too small, which passes our bar of 25%. LAK's and HSE06's were 12% off. In amorphous InGaZnO₄, ZnGa₂O₄ and ZnAl₂O₄, seven separations of O 1s from a metal's line, less the same in that metal's own oxide, were 92% (0.23 eV) off in r²SCAN, which misses that bar, though the sources themselves scatter by 0.1 to 0.3 eV. The shifts of metal–metal bonds in GaSe and InSe had the right sign and were 33% too small, but are too few for a test. No shift at a vacancy or a hydride was checked.", "series": "XPS shifts: single H atoms in oxygen vacancies in amorphous In–Ga–Zn oxide (In:Ga:Zn = 1:2:1)", "cell": {"name": "cell 7, site 159", "atoms_with_no_defect": "In18 Ga36 Zn18 O99", "side_Å": 12.81, "film's_density_g/cm³": 5.66}, "charge": "−1", "hydrogen_is": "H on metal", "metals_about_the_vacant_site_in_the_perfect_film": "Ga2Zn", "atoms_within_4_Å_of_the_defect_or_described_below,_by_their_numbers_in_this_cell,_xyz_in_Å": "the vacant site: 2.46 -0.91 -2.00; H 170: 0.00 0.00 0.00; In 15: 3.41 0.09 -1.45; Ga 45: -0.88 0.10 -1.39; Ga 21: 2.81 -2.56 -1.41; Zn 56: 0.36 -1.38 1.09; O 141: 0.94 0.39 -2.13; Zn 55: 1.49 -0.40 -3.79; O 132: -0.42 0.05 2.31; O 122: -2.47 0.40 -0.11; O 151: 3.75 -2.83 -3.08; Ga 40: -1.88 0.90 1.55; O 115: -0.95 -2.63 0.14; O 148: 3.48 -0.53 -4.67; O 106: -0.92 -1.52 -2.31; O 98: 1.30 -3.58 -2.07; O 77: 2.04 -2.45 0.50; O 121: 2.94 2.14 -1.60; O 146: 4.14 -0.18 0.52; O 144: 5.06 0.60 -2.91; Ga 33: 0.23 3.17 0.42; In 10: 5.20 -1.40 -3.64; O 156: -1.31 2.68 1.37; Ga 30: 1.30 2.20 -2.44; O 83: -0.02 3.07 -1.42; Ga 20: -0.37 -3.05 -1.53; O 117: -1.79 0.98 -2.79; O 105: 4.28 -3.39 -0.40; O 125: 1.93 2.70 1.05; Ga 42: 3.61 -1.73 1.35; O 162: 0.98 -1.39 -5.30; O 161: 1.05 1.50 -4.41; O 116: 0.14 -2.75 2.59; O 111: 2.49 -1.05 2.75; Ga 49: 0.29 0.70 3.86", "about_this_form": ["A wider search in r²SCAN has since found a lower form at this site and charge.", "Its H is bonded as at charge +1, and metals nearby trap the two further electrons. Except in Ga-rich films with no In, such forms nearly always lie over their site's form at +1 in HSE06, even with the Fermi level at the conduction edge."], "atoms": [{"line": "O 1s of atom 115", "is": "the most changed O within 4 Å", "neighbours_(and_how_many_O_each_metal_has)": "Ga at 1.82 Å (4 O), Ga at 1.86 Å (4 O), Zn at 2.05 Å (4 O)", "from_the_defect_Å": 2.8, "in_the_perfect_film": "Ga at 1.86 Å (4 O), Ga at 1.93 Å (4 O), Ga at 2.14 Å (5 O), Zn at 2.24 Å (6 O)", "moved_from_there_Å": 0.67, "initial-state_shift_in_r²SCAN_eV": -0.33, "of_which_the_change_from_the_perfect_film_eV": -0.92, "shift_with_the_hole_eV": {"r²SCAN": -0.24, "LAK": -0.26, "HSE06": -0.25}}, {"line": "Ga 2p of atom 45", "is": "the nearest metal to an H on metal", "neighbours": "O at 1.86, 1.89, 1.98 and 2.07 Å; H at 1.65 Å; nearest metal Zn at 3.01 Å", "from_the_defect_Å": 1.65, "in_the_perfect_film": "O at 1.84, 1.91, 1.92, 1.97 and 2.14 Å; nearest metal Ga at 2.92 Å", "moved_from_there_Å": 0.51, "initial-state_shift_in_r²SCAN_eV": -0.04, "of_which_the_change_from_the_perfect_film_eV": -0.12, "shift_with_the_hole_eV": {"r²SCAN": -0.2, "LAK": -0.21, "HSE06": -0.22}}, {"line": "In 3d of atom 15", "is": "a metal with a share of the trapped electrons", "neighbours": "O at 2.10, 2.12, 2.26 and 2.57 Å; nearest metal Ga at 2.72 Å", "from_the_defect_Å": 1.48, "in_the_perfect_film": "O at 2.05, 2.05, 2.07, 2.08 and 2.28 Å; nearest metal Ga at 3.12 Å", "moved_from_there_Å": 0.62, "s_electrons_gained_in_r²SCAN": 0.15, "initial-state_shift_in_r²SCAN_eV": -0.01, "of_which_the_change_from_the_perfect_film_eV": 0.4, "shift_with_the_hole_eV": {"r²SCAN": -0.55, "LAK": -0.59, "HSE06": -0.61}}, {"line": "Ga 2p of atom 21", "is": "a metal with a share of the trapped electrons", "neighbours": "O at 1.93, 1.94, 1.97 and 2.06 Å; nearest metal In at 2.72 Å", "from_the_defect_Å": 1.79, "in_the_perfect_film": "O at 1.88, 1.90, 1.91, 1.98 and 2.00 Å; nearest metal Ga at 2.95 Å", "moved_from_there_Å": 0.12, "s_electrons_gained_in_r²SCAN": 0.07, "initial-state_shift_in_r²SCAN_eV": -0.04, "of_which_the_change_from_the_perfect_film_eV": 0.11, "shift_with_the_hole_eV": {"r²SCAN": -0.58, "LAK": -0.64, "HSE06": -0.61}}], "other_atoms_within_4_Å": {"columns": "the atom (and its neighbours), its distance from the defect in Å, its initial-state shift in r²SCAN, and the change in that from the perfect film, in eV", "rows": ["Zn 56 (4 O and 1 H, was 6 O) 1.79 0.08 0.07", "O 141 (InGa2Zn, was Ga2Zn) 2.00 -0.53 -0.16", "Zn 55 (4 O) 2.10 0.11 0.15", "O 132 (Ga2Zn) 2.35 -0.01 -0.10", "O 122 (Ga3) 2.51 0.03 -0.25", "O 151 (InGa2) 2.55 -0.51 -0.03", "Ga 40 (4 O) 2.60 -0.17 0.02", "O 148 (InGaZn2, was InGaZn) 2.88 -0.33 0.29", "O 106 (Ga2Zn, was Ga2Zn2) 2.91 -0.30 -0.63", "O 98 (Ga3) 2.92 -0.15 -0.16", "O 77 (InGa2Zn) 2.96 0.19 -0.03", "O 121 (InGa2) 3.10 -0.40 -0.17", "O 146 (In2Ga) 3.11 -0.40 -0.17", "O 144 (In3Zn) 3.13 -0.37 -0.24", "Ga 33 (4 O) 3.20 0.11 0.04", "In 10 (5 O) 3.23 -0.01 0.03", "O 156 (Ga2Zn) 3.28 0.25 -0.01", "Ga 30 (5 O, was 4 O) 3.34 -0.15 -0.15", "O 83 (InGa2) 3.38 0.15 0.17", "Ga 20 (4 O) 3.43 -0.25 -0.56", "O 117 (Ga2Zn, was Ga2Zn2) 3.46 -0.08 -0.24", "O 105 (Ga2Zn, was Ga3Zn) 3.47 -0.11 -0.36", "O 125 (Ga2Zn) 3.48 -0.14 -0.02", "Ga 42 (4 O, was 5 O) 3.63 -0.06 -0.09", "O 162 (InGaZn) 3.65 -0.85 -0.16", "O 161 (Ga2Zn2) 3.69 -0.01 -0.81", "O 116 (InGaZn2) 3.78 -0.16 -0.04", "O 111 (Ga3, was Ga3Zn) 3.85 -0.19 -0.14", "Ga 49 (4 O) 3.93 0.23 0.04"]}, "initial-state_shifts_in_r²SCAN_of_the_cell's_98_O": {"mean_change_from_the_perfect_film_of_the_21_within_4_Å_eV": -0.2, "greatest_eV": {"here": 0.87, "at_the_same_sites_in_the_perfect_film": 0.83}, "number_over_+0.8_eV": {"here": 2, "at_the_same_sites_in_the_perfect_film": 3}}, "rough_addition_to_the_shifts_beside_the_defect_if_it_were_alone,_with_no_background_or_free_carriers,_as_a_point_charge_in_the_film's_calculated_static_permittivity_eV": -0.22, "mean_seconds_for_one_hole_on_16_vCPUs,_with_the_last_two_starting_from_r²SCAN's_orbitals": {"the start in PBEsol": 235, "r²SCAN": 407, "LAK": 458, "HSE06": 2416}, "run_times": ["r²SCAN ground state, with core levels and field gradients, in VASP, 2 runs (171 atoms): 662 to 680 s each on 16 vCPUs (AMD EPYC, Intel Xeon).", "single points with a core hole in r²SCAN, then LAK, then HSE06, in VASP, 4 runs (171 atoms): 3,029 to 3,887 s each on 16 vCPUs (AMD EPYC, Intel Xeon).", "LAK ground state, with core levels and field gradients, in VASP (171 atoms): 748 s on 16 vCPUs (Intel Xeon).", "HSE06 ground state, with core levels and field gradients, in VASP (171 atoms): 4,227 s on 16 vCPUs (Intel Xeon)."]}